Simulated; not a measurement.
{"title": "Diffusion of Mo through Nb₂N, by Nb vacancies", "series": ["Guests in Nb₂N, on the Nb site", "Mo in conducting nitrides, on a metal's site"], "method": "Plane-wave PAW DFT in our DFT code, in a neutral periodic cell of the ideal crystal, of fixed size, at 0 K, with no zero-point energy or spin–orbit coupling. The learned potential PET-OMat-S 1.0 proposed starting structures, and gives none of the values. r²SCAN relaxed them with quicker settings: a 2×2×2 k-mesh, a smearing of 0.2 eV, coarser grids, larger cores for a host's late metals, and plane waves that fade out around 390 eV. r²SCAN's energies are single points at those structures, on a 6×6×6 mesh (interpolated from a coarser one) with that cutoff at 510 eV and a search for lower electronic and magnetic states, and are extrapolated from a smearing of 0.1 eV to none. PBEsol, RPBE and optB86b-vdW gave single points on the coarse mesh, with spin only where r²SCAN has moments and with those structures stretched to each one's own lattice, and take r²SCAN's correction for the mesh. ", "search": "The potential found 29 forms and tried 94 paths between them. r²SCAN then made 22 relaxations, screened the saddles that could matter by single points, and made 13 climbing-image elastic bands, from bent starts. No saddle's vibrations were calculated. The search allows one vacancy, within 5.5 Å of the guest, and at most one host atom on a wrong site, so it leaves out clusters of vacancies. This is diffusion through the perfect lattice, while in a real film grain boundaries are often much faster.", "definitions": "The migration barrier is the highest saddle of the lowest path found on which the guest can travel without end, over the defect's lowest form. The pair has to travel as a whole, so the vacancy must also get round the guest, or leave it and come back. A binding energy is positive where the two attract. The activation energies are the highest saddle over the lone guest on its site, with and without the cost of making the vacancy, and hold at low temperature while few guests are paired. But where a vacancy costs less than the binding energy, most guests on these sites are paired in equilibrium, so the one with equilibrium vacancies counts from the pair, and equals the migration barrier. Clusters aren't allowed for. A guest that prefers another sort of site has to pay that difference too. A removed host atom goes to a reservoir at either of two limits. Each is where the host meets that pure element (body-centred cubic Nb; N₂ gas) or, if that comes first, where the other element's vacancies cost nothing. Each method has its own limits, which are named as in r²SCAN. These are outer bounds, which ignore antisites, the host's other compounds and any that the guest would form. A relaxation volume is by how much the defect would swell the crystal at a fixed shape (which the bulk modulus also assumes), and directions are on the conventional cell's three axes.", "known_errors": "Against measurements, the main method's activation energies with equilibrium vacancies, taken at a pure element's chemical potential or midway between the two and not at these records' narrower limits, were 51% off on average (2.25 eV, and at worst 101% too high, for Mo in MoSi₂) for 10 cases in TiC, ZrC, NbC, NiAl, MoSi₂, TiSi₂, CoSi₂ and TiN, and 9 were too high. That misses our mark for the values. The other functionals erred alike. The cell's size and the search's limits explain a part. The rest, which wasn't tested, is probably that real samples are off stoichiometry, and diffuse by clusters of defects or along boundaries. So diffusion in a real film may be many decades faster. The barrier wasn't checked apart from the other terms. In tests, a final mesh 1.6 times as dense moved 9 barriers by 0.01 eV on average (0.4% of their size, and 0.03 eV at most), and 21 vacancies' formation energies by 0.03 eV on average (1.4% of their size, and 0.13 eV at most). Cells of twice the size moved 14 barriers by 0.09 eV on average (3.0% of their size, and 0.39 eV at most), and 12 vacancies' formation energies by 0.07 eV on average (2.3% of their size, and 0.29 eV at most). VASP in our DFT code's place moved 7 barriers by 0.01 eV on average (0.3% of their size, and 0.02 eV at most), and 4 vacancies' formation energies by 0.01 eV on average (0.3% of their size, and 0.02 eV at most). The search can miss a lower path or form. Of 53 routes that a test searched again, twice as hard and with other potentials, 4 ended with a saddle or a resting form over 0.1 eV lower, and 2 with one that much higher, by up to 23% of the barrier. Binding energies are less sure in proportion. The denser mesh moved 7 of them by 0.03 eV on average (9% of their size, and 0.06 eV at most), and the larger cells moved 10 by 0.04 eV (10%, and 0.14 eV at most).", "doubts": ["Some of these results are doubtful; see the notes after them."], "host": {"name": "Nb₂N", "structure": "ε-Fe₂N type, a hexagonal metal with half its octahedral holes filled", "space_group": "P-31m (162)", "r²SCAN lattice constants, Å": [5.304, 5.304, 4.977], "r²SCAN bulk modulus, GPa": 270, "supercell": "108 sites, at least 11.72 Å from their images", "formation energy, eV per atom": {"r²SCAN": -1.05, "PBEsol": -1.07, "RPBE": -0.81, "optB86b-vdW": -1.05}, "r²SCAN mean Bader charges, e": {"Nb": 0.89, "N": -1.78}, "r²SCAN chemical potentials, in eV from the pure elements'": {"Nb-rich": {"Nb": 0.0, "N": -3.15}, "N-rich": {"Nb": -1.58, "N": 0.0}}}, "values": {"migration barrier, eV": {"r²SCAN": 3.23, "PBEsol": 3.37, "RPBE": 3.11, "optB86b-vdW": 3.22}, "vacancy's formation energy, eV": {"against pure Nb": {"r²SCAN": 2.93, "PBEsol": 3.18, "RPBE": 2.66, "optB86b-vdW": 3.1}, "Nb-rich": {"r²SCAN": 2.93, "PBEsol": 3.18, "RPBE": 2.66, "optB86b-vdW": 3.1}, "N-rich": {"r²SCAN": 1.35, "PBEsol": 1.58, "RPBE": 1.44, "optB86b-vdW": 1.52}}, "activation energy with equilibrium vacancies, eV": {"Nb-rich": {"r²SCAN": 5.97, "PBEsol": 6.37, "RPBE": 5.58, "optB86b-vdW": 6.14}, "N-rich": {"r²SCAN": 4.39, "PBEsol": 4.76, "RPBE": 4.36, "optB86b-vdW": 4.56}}, "binding energy of the lowest pair, eV": {"r²SCAN": 0.19, "PBEsol": 0.18, "RPBE": 0.18, "optB86b-vdW": 0.18}, "activation energy at a fixed concentration of vacancies, eV": {"r²SCAN": 3.04, "PBEsol": 3.19, "RPBE": 2.92, "optB86b-vdW": 3.04}, "r²SCAN binding energy of a pair 4.98 Å apart, partly with the quicker settings, eV": 0.02, "the path's highest hop that moves the guest": {"in which": "the guest moves 3.08 Å", "its top over the lowest pair, eV": {"r²SCAN": 3.23, "PBEsol": 3.37, "RPBE": 3.11, "optB86b-vdW": 3.22}}, "directions": "That barrier is for travel within the (0 0 1) plane or any equivalent. No way in all three dimensions was established. A vacancy that goes further than 5.5 Å from the guest wasn't tried, and might open more directions at that barrier.", "agreement": "r²SCAN, PBEsol, RPBE and optB86b-vdW put the migration barrier from 3.11 to 3.37 eV, a spread of 8% of r²SCAN's value."}, "rates": {"about": "Each is log₁₀ of a rate in s⁻¹, as ν exp(−E/kT) with that functional's energy. ν is 4 THz, the frequency in a sine-shaped well of the limiting hop's r²SCAN height, length and mass. That leaves out the entropy and the number of equivalent hops, which can add two or more decades, and an error of 0.1 eV is 0.75 decades at 400 °C.", "one pair's passages over the highest saddle": {"100 °C": {"r²SCAN": -31.0, "PBEsol": -32.9, "RPBE": -29.3, "optB86b-vdW": -30.9}, "400 °C": {"r²SCAN": -11.6, "PBEsol": -12.6, "RPBE": -10.6, "optB86b-vdW": -11.5}, "800 °C": {"r²SCAN": -2.5, "PBEsol": -3.2, "RPBE": -2.0, "optB86b-vdW": -2.5}}}, "the lowest form, in r²SCAN": {"form": "The guest is on a site of Nb, 0.14 Å from its centre. Empty site: Nb (3.2 Å from the guest).", "guest's nearest atoms' distances, Å": {"N": [2.1, 2.13, 2.13]}, "guest's Bader charge, e": 0.39, "guest's Bader volume, Å³": 18.0, "guest's moment, μB": 0.0, "relaxation volume, Å³": -6.1, "atoms around the guest (x y z from it, Å)": "N -0.81 1.40 1.35; N 1.79 -0.07 -1.14; N -0.84 -1.59 -1.14; Nb 0.92 1.46 -2.39; Nb -1.73 -0.06 -2.39; Nb 0.04 2.97 0.11; Nb -2.59 1.45 0.11; Nb 0.92 -1.60 -2.40; Nb 2.68 1.44 0.12; Nb -2.58 -1.60 0.12; Nb 2.64 -1.59 0.17; Nb 0.05 -3.08 0.17; Nb 0.97 1.39 2.58; Nb -1.69 -0.15 2.58"}, "the highest saddle, in r²SCAN": {"on a hop in which": "the guest moves 3.08 Å", "guest's nearest atoms' distances, Å": {"N": [2.02, 2.42], "Nb": [2.52]}, "guest's Bader charge, e": 0.36, "guest's Bader volume, Å³": 18.8, "guest's moment, μB": 0.45, "relaxation volume, Å³": -2.5, "atoms around the guest (x y z from it, Å)": "N 0.41 -0.91 -1.76; N -2.18 0.66 0.84; Nb -0.64 0.70 2.33; Nb -1.42 2.25 -0.34; N 0.38 2.16 -1.57; Nb 1.22 -2.40 -0.40; Nb -0.49 0.65 -2.84; Nb 2.10 -0.79 2.07; Nb -0.49 -2.35 2.14; N 3.11 0.70 0.94"}, "path": {"about": "Energies here are r²SCAN's with the quicker settings, over form A, which is the lowest with the final ones. These hops can be repeated without end, and each round advances the guest by 2.65 Å along [1 0 0] on average.", "forms": {"A": {"energy, eV": 0.0, "form": "The guest is on a site of Nb, 0.14 Å from its centre. Empty site: Nb (3.2 Å from the guest)."}, "B": {"energy, eV": 0.1, "form": "The guest is on a site of Nb, 0.07 Å from its centre. Empty site: Nb (3.1 Å from the guest)."}, "C": {"energy, eV": 0.2, "form": "The guest is on a site of Nb, 0.05 Å from its centre. Empty site: Nb (3.0 Å from the guest)."}, "D": {"energy, eV": 0.15, "form": "The guest is on a site of Nb, 0.02 Å from its centre. Empty site: Nb (4.3 Å from the guest)."}}, "hops": [{"from": "A", "to": "B", "in which": "an atom of Nb moves 2.87 Å", "top, eV": 2.7}, {"from": "B", "to": "C", "in which": "the guest moves 3.08 Å", "top, eV": 3.17}, {"from": "C", "to": "D", "in which": "an atom of Nb moves 2.89 Å", "top, eV": 2.97}, {"from": "D", "to": "A", "in which": "an atom of Nb moves 3.01 Å", "top, eV": 3.15}]}, "notes_on_the_results": {"doubts": ["The search stopped with hops still untried that might give a lower path."]}, "run_times": ["r²SCAN relaxation of the perfect supercell, in our DFT code (108 atoms): 61 s on 16 vCPUs (AMD EPYC).", "r²SCAN single points at the full cutoff, on the fine mesh with a search for lower electronic states, and on the coarse mesh, in our DFT code, 8 runs (107 to 108 atoms): 513 to 1,890 s each on 16 vCPUs (AMD EPYC, Intel Xeon).", "single points in PBEsol, RPBE, optB86b-vdW, in our DFT code, 4 runs (107 to 108 atoms): 134 to 5,260 s each on 8 vCPUs (AMD EPYC, Intel Xeon).", "relaxations of a reference crystal or molecule in each functional, in our DFT code, 8 runs (1 to 9 atoms): 6 to 87 s each on 8 vCPUs (AMD EPYC).", "a search for forms and paths with the learned potential PET-OMat-S 1.0, which only proposes structures (107 atoms): 1,090 s on 8 vCPUs (AMD EPYC).", "a stretch of the search for the lowest path, which is many r²SCAN relaxations and elastic bands, in our DFT code, 7 runs (107 atoms): 6 to 4,556 s each on 16 vCPUs (AMD EPYC, Intel Xeon).", "single points in HSE06, in our DFT code (107 atoms): 93 s on one H100.", "a search for single sites' forms with the learned potential PET-OMat-S 1.0, which only proposes structures, 2 runs (107 to 108 atoms): 66 to 229 s each on 4 vCPUs (AMD EPYC, Intel Xeon).", "r²SCAN relaxations of one site, in our DFT code, 2 runs (107 to 108 atoms): 411 to 442 s each on 8 vCPUs (AMD EPYC, Intel Xeon)."]}